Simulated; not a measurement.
{"formula": "Cs4La3PaS8", "space_group": "R-3m", "property": "electric field gradients and quadrupole couplings", "method": {"name": "r²SCAN+rVV10", "program": "dft", "known_error": "In our tests on 74 crystals, none a known magnet or with a U, 83 quadrupole couplings lay typically 10% from the measured ones, but small ones can be far off, and in four salts with nearly degenerate d orbitals Fe's Mössbauer splittings were mostly 1.6 to 3 times too large."}, "notes": ["The gradients are for atoms at rest. Vzz is the tensor's principal value of largest size. A coupling is the size of eQVzz/h, for the isotope's tabulated quadrupole moment Q (Stone, IAEA, INDC(NDS)-0833, 2021). A site's number counts its element's sites in the structure's order.", "Spin–orbit coupling is left out, which can move the gradients at and beside Pa. In our tests it moved some heavy elements' by next to nothing, and Bi's in Bi₂Se₃ by over half.", "The gradients are those of the magnetic state, whose order, uneven filling of the orbitals or slight distortion can give a site a gradient or an asymmetry that the structure's symmetry forbids. Where it makes a site's atoms differ, the largest is given. An NQR line leaves out the hyperfine field of that order, which would split it.", "The remaining notes are on the crystal's structure and ground state.", "Few compounds of Pa have been made, so a missing competing phase is likelier than usual.", "A partly filled 5f shell has several states in r²SCAN, and a calculation can end in one that is up to 0.1 eV per atom above the lowest, with another gap and another ranking of the magnetic orders.", "r²SCAN+rVV10 can give a metal moments that are too large, or that the real one lacks, and can choose the wrong order."], "caution": "The crystal's structure or ground state is in some doubt; see the notes after the results.", "values": {"sites": {"Cs1": {"Vzz_1e21_V_per_m2": -11.9, "asymmetry": 0.0, "isotope": "133Cs", "quadrupole_coupling_size_MHz": 0.991, "highest_NQR_line_MHz": 0.212}, "Cs2": {"Vzz_1e21_V_per_m2": -14.6, "asymmetry": 0.2, "isotope": "133Cs", "quadrupole_coupling_size_MHz": 1.21, "highest_NQR_line_MHz": 0.258}, "La": {"Vzz_1e21_V_per_m2": 7.28, "asymmetry": 0.1, "Vzz_axis": "at 73° to its shortest bond (to S)", "isotope": "139La", "quadrupole_coupling_size_MHz": 36.3, "highest_NQR_line_MHz": 7.76}, "Pa": {"Vzz_1e21_V_per_m2": null}, "S1": {"Vzz_1e21_V_per_m2": 0.43, "asymmetry": 0.0, "isotope": "33S", "quadrupole_coupling_size_MHz": 0.726, "highest_NQR_line_MHz": 0.363}, "S2": {"Vzz_1e21_V_per_m2": 0.48, "asymmetry": 0.58, "isotope": "33S", "quadrupole_coupling_size_MHz": 0.799, "highest_NQR_line_MHz": 0.421}}}, "structure": {"cell": {"a": 8.507, "c": 24.097}, "sites": [["Cs", "3a", 0, 0, 0], ["Cs", "9e", 0.5, 0, 0], ["La", "9d", 0.5, 0, 0.5], ["Pa", "3b", 0, 0, 0.5], ["S", "6c", 0, 0, 0.2306], ["S", "18h", 0.1599, 0.8401, 0.5626]], "relaxed_in": "r²SCAN+rVV10", "starting_structure": "a calculated one from the Alexandria database"}, "ground_state": {"method": "r²SCAN+rVV10", "program": "dft", "energy_above_hull_meV_per_atom": 19, "magnetic_order": "antiferromagnetic", "kind_of_order_is_decided_in_this_method": false}, "notes_on_the_results": {"notes": ["In 10²¹ V/m², Vzz comes out as +9.55 (asymmetry 0.00) at Pa. That isn't given as a value, since the f shell may be partly filled, and this calculation can't be relied on for which of its orbitals are filled.", "Among the atoms of La, Vzz lies along 3 different directions.", "At Cs1, Cs2, S1 and S2, a coarser mesh of k-points may change the gradient by up to a quarter, or by 0.04 × 10²¹ V/m² where it is small.", "The remaining notes are on the crystal's structure and ground state.", "The ground state's moments on protactinium are the spins alone, without the orbital moments that spin–orbit coupling brings. The real moments on protactinium, and their order, may be quite different, or they may vanish.", "The magnetic order is undecided, since the lowest states are too close to rank with confidence.", "The ground state's Fermi level lies about 0.3 eV above a gap of about 0.3 eV, with 2 electrons between them for every 32 atoms. r²SCAN puts the filled 5f levels of protactinium too high and the empty ones too low, which can close a gap."]}, "run_times": {"this_property": ["r²SCAN+rVV10 single point with electric field gradients, 2 runs (32 atoms, spin-polarised): 71 s (108 k-points) and 75 s (50 k-points) on 16 vCPUs."]}}